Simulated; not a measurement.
{"formula": "SrSn3O4", "space_group": "P-62c", "property": "piezoelectric response", "method": {"name": "r²SCAN, from the Berry phases and stresses of strained cells, the Born charges and the vibrations at Γ, at 0 K", "program": "dft", "known_error": "In our tests of r²SCAN on three crystals like wurtzite, d₃₃ was 2 to 20% from the measured one, and a soft crystal's coefficients, or those whose electrons' and atoms' parts largely cancel, can be much further off."}, "notes": ["The values leave out spin–orbit coupling.", "The remaining notes are on the crystal's structure and ground state.", "The gap in r²SCAN is typically 20 to 30% too narrow, by our tests."], "structure": {"cell": {"a": 7.501, "c": 5.97}, "sites": [["Sr", "2c", "1/3", "2/3", 0.25], ["Sn", "6h", 0.3423, 0.1632, 0.25], ["O", "2d", "2/3", "1/3", 0.25], ["O", "6g", 0.3898, 0, 0]], "relaxed_in": "r²SCAN", "starting_structure": "a calculated one, made by putting other elements into a structure from the Materials Project or the Crystallography Open Database and relaxing it with the learned potential PET-OMat"}, "values": {"largest_longitudinal_e_C_per_m2": null, "largest_longitudinal_d_pC_per_N": null, "largest_shear_d_pC_per_N": null, "size_of_hydrostatic_d_pC_per_N": null, "largest_longitudinal_g_mV_m_per_N": null, "largest_thickness_coupling_k2_percent": null, "largest_shear_thickness_coupling_k2_percent": null, "largest_clamped_film_e31f_C_per_m2": null, "largest_harvesting_figure_GPa": null, "e_C_per_m2": null, "d_pC_per_N": null}, "ground_state": {"method": "r²SCAN", "program": "dft", "energy_above_hull_meV_per_atom": 72, "magnetic_order": "none"}, "notes_on_the_results": {"notes": ["No reliable coefficients were found. A vibration at Γ is imaginary, at 97i cm⁻¹, so in r²SCAN the crystal would distort, unless zero-point motion or heat holds it. The response to a strain is given only at a minimum. That vibration's kinetic energy is 95% O. Moving the atoms along the vibration at 97i cm⁻¹ would lower the space group to P31c."]}, "run_times": {"this_property": ["r²SCAN DFPT Γ-point phonons, permittivity and Born charges with their ground state (16 atoms, 80 k-points, further k-points of its own for the field's response): 69 s on 16 vCPUs (AMD EPYC)."]}}